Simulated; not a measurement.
{"material": "amorphous SiO₂/largely crystalline HfO₂ with an oxide layer of 50% Gd and 50% La", "family": "dipole layers between amorphous silica and largely crystalline hafnia", "design": {"dopant": "La", "codopant": "Gd", "share": 50}, "added_cations_1e14_per_cm2": {"Gd": 3.63, "La": 3.63}, "method": "Learned potentials made this structure. NEP89 quenched the two films, and PET-MAD relaxed them, and then, with every mass set to 25 u, melted the middle of the stack at 5000 K, held it at 3200 K for 4.5 ps, cooled it to 1400 K in 9 ps and then to 100 K, and relaxed it. r²SCAN in VASP at 420 eV (PAW, Γ point, dipole correction) then relaxed it for up to 12 steps, towards 0.12 eV/Å. Atoms tagged 0 stayed where the potentials put them, and those tagged 2 moved as one body. A threshold shift is the vacuum step of a blank, which is the same stack with a layer of HfO₂, less this stack's. The learned potential is poor for open 4f shells, so it melted Y in place of Gd, and only the DFT relaxation tells the two apart. There Gd is trivalent, with its 4f electrons held in the core, so their levels are left out of the gap. Our DFT code has no PAW file of Eu, Gd or Yb with 4f in the core, so VASP calculated these cells. The undoped ones are our DFT code's.", "check_against_measurements": "This method missed its check: for six elements, differences between mean shifts were 0.32 V off, where 0.25 was allowed and predicting no change gives 0.44. That supports a large change's direction, and not its size. The other quantities are unchecked. Measured with Gd alone, in other stacks: about −0.35 V from a cap of unknown dose, though +0.11 V without the gate's silicon overlayer (Caraveo-Frescas et al., Applied Physics Letters, 2012).", "limits": "There is no silicon channel, gate metal or fixed charge, and the layer was put at the interface by hand. The potentials have no explicit long-range electrostatics. PET-MAD's energies favour large dipoles more than r²SCAN's do, so it probably exaggerates differences between layers. The slab's free faces can set its gap. The melt's height is fixed by an assumed volume for each oxide, which the added thickness mostly repeats.", "note": "This is one small glass. Its step scatters from glass to glass by 0.6 to 1.2 V, depending on the layer, so only the mean of many is a prediction. A state's shares are of its weight inside VASP's PAW spheres, and another division would give other shares.", "zero_of_the_shifts": "The blank only adds HfO₂ to HfO₂, which should shift nothing, yet its vacuum step lies 0.26 ± 0.05 V from that of the stack with no layer, for an unknown cause. So the zero of these shifts is unsure by about that much, and those from the blank were mostly more negative than the measured ones.", "threshold_shift_of_all_cells_V": {"mean": -0.617, "standard_error": 0.077, "cells": 128, "mean_from_the_stack_with_no_layer": -0.352}, "r2SCAN": {"vacuum_step_hafnia_less_silica_eV": -1.762, "slab_gap_eV": 3.994, "highest_filled_state_shares": {"Si": 0.0, "O": 0.93, "Hf": 0.04, "Gd": 0.01, "La": 0.02}, "lowest_empty_state_shares": {"Si": 0.0, "O": 0.14, "Hf": 0.85, "Gd": 0.0, "La": 0.01}, "threshold_shift_V": 0.218, "largest_force_left_eV_per_angstrom": 0.194, "dopants": {"Gd": {"effective_coordination_number": 5.28, "oxygen_bond_angstrom": 2.281, "share_of_its_oxygens_on_Si": 0.32, "share_of_its_oxygens_on_Hf": 0.63}, "La": {"effective_coordination_number": 5.32, "oxygen_bond_angstrom": 2.433, "share_of_its_oxygens_on_Si": 0.27, "share_of_its_oxygens_on_Hf": 0.68}}, "Si_O_Si_bridges": 43, "oxygens_on_one_Si": 10, "O_O_bonds": 0}, "structure_from_the_learned_potentials": {"cell_angstrom": [10.5, 10.5, 29.0], "elements": "Si O Si Si Si O O O O Si O O Si O O O O O Si O O Si O O Si Si O Si O Si O O O O Si O O Si O Si O O O Si Si O Si Si Si O Si O O O Si O O O O O O O O Si O O O O O Si O O Hf O Hf O O O O O O Hf O O O Hf Hf O Hf O O Hf Hf Hf O O Hf O Hf O O Hf Hf Hf O Hf O O O Hf O O Hf Hf Hf O O O O O O Hf O O Hf O O O O O O O O O O Hf O O Hf Hf O O O O O O Gd O La Gd La O La O O O Gd O O O La Gd O O", "tags": "00001001110001000001110011011001110110111000011011000011100110111100100022121212221221212222211121112112212222112212212112211122222111111211111111111111111111111111", "positions_angstrom": [[8.664, 9.329, 6.1], [10.185, 8.838, 6.039], [7.684, 6.596, 5.953], [7.259, 2.282, 8.379], [7.81, 8.596, 11.494], [2.057, 10.131, 6.021], [5.978, 1.662, 7.586], [2.575, 5.752, 11.05], [3.371, 8.796, 12.293], [2.764, 2.372, 8.987], [9.453, 3.037, 5.107], [3.985, 9.291, 7.497], [4.941, 5.082, 6.127], [10.032, 10.065, 9.761], [10.035, 4.465, 7.356], [1.264, 8.725, 8.085], [8.048, 9.364, 7.62], [1.68, 3.224, 8.153], [7.469, 8.053, 8.42], [9.436, 7.894, 14.961], [3.73, 7.331, 9.556], [9.65, 9.035, 13.83], [6.226, 5.941, 5.61], [8.746, 0.332, 5.49], [5.27, 4.292, 8.983], [4.077, 6.29, 10.741], [8.416, 2.32, 7.264], [8.963, 0.583, 10.546], [4.18, 3.128, 9.126], [5.539, 1.998, 6.04], [4.389, 0.881, 5.769], [4.613, 6.452, 12.284], [0.69, 7.658, 10.383], [8.019, 1.492, 9.573], [3.386, 0.126, 6.811], [2.198, 2.275, 10.514], [0.434, 5.078, 9.745], [2.026, 5.938, 5.974], [7.814, 10.172, 11.262], [3.498, 9.872, 11.127], [6.77, 3.712, 8.931], [6.88, 1.986, 5.117], [7.811, 8.13, 5.352], [4.512, 8.522, 8.798], [0.859, 4.606, 8.27], [9.735, 1.389, 11.7], [2.751, 2.09, 12.047], [1.22, 8.806, 6.464], [0.953, 6.133, 10.853], [5.178, 5.237, 10.267], [9.922, 4.499, 5.727], [8.8, 5.603, 5.331], [1.813, 5.718, 7.575], [5.887, 7.891, 8.279], [5.76, 7.11, 13.328], [0.46, 5.763, 12.328], [3.804, 0.828, 11.86], [4.932, 5.23, 7.73], [3.539, 5.602, 5.508], [2.094, 9.913, 10.286], [3.213, 3.439, 12.818], [0.9, 5.006, 5.21], [4.677, 9.613, 10.01], [0.859, 9.105, 9.629], [7.881, 7.923, 9.996], [6.491, 8.162, 12.322], [4.967, 3.49, 5.816], [1.839, 7.519, 5.721], [6.816, 6.057, 13.979], [8.409, 1.913, 5.693], [7.998, 6.759, 7.568], [3.024, 1.074, 8.054], [6.126, 5.195, 22.368], [7.238, 3.445, 22.077], [3.662, 0.13, 19.873], [9.959, 10.443, 21.88], [4.214, 1.206, 15.494], [7.568, 1.696, 23.891], [1.314, 6.11, 14.878], [4.76, 1.692, 23.843], [9.958, 3.438, 21.875], [3.462, 10.442, 23.466], [2.426, 8.757, 16.294], [1.99, 10.442, 22.074], [7.239, 10.447, 22.078], [1.737, 8.689, 18.047], [0.874, 1.692, 22.356], [3.292, 4.726, 19.785], [0.876, 8.692, 22.359], [2.318, 8.693, 23.889], [2.317, 1.695, 23.882], [8.714, 3.442, 23.464], [0.876, 5.191, 22.357], [6.986, 10.253, 19.38], [5.972, 5.184, 20.241], [8.495, 8.341, 19.345], [6.127, 8.696, 22.366], [1.978, 3.896, 17.329], [10.061, 6.852, 19.744], [5.115, 6.758, 18.342], [4.71, 10.445, 21.883], [3.799, 6.691, 19.741], [9.743, 2.929, 16.404], [8.713, 10.445, 23.466], [7.57, 5.194, 23.893], [10.229, 1.332, 13.663], [10.012, 1.693, 23.836], [4.76, 5.194, 23.842], [1.988, 6.942, 22.075], [6.124, 1.696, 22.367], [7.265, 10.117, 17.451], [9.933, 4.919, 16.295], [3.462, 6.942, 23.467], [3.46, 3.442, 23.466], [10.478, 0.049, 19.64], [9.957, 6.941, 21.876], [4.76, 8.692, 23.839], [0.078, 7.164, 17.786], [2.317, 5.192, 23.888], [1.985, 0.1, 18.829], [6.242, 1.844, 20.241], [8.716, 6.943, 23.467], [7.57, 8.699, 23.893], [8.655, 0.841, 19.624], [1.63, 3.448, 19.331], [10.408, 9.776, 17.8], [4.709, 6.943, 21.882], [10.012, 5.191, 23.832], [4.709, 3.443, 21.884], [1.989, 3.444, 22.071], [10.012, 8.688, 23.835], [10.3, 3.089, 18.393], [0.604, 8.639, 20.232], [6.111, 8.609, 20.242], [0.754, 1.798, 20.328], [6.974, 6.885, 19.229], [0.716, 5.169, 20.18], [7.238, 6.946, 22.083], [1.259, 5.72, 16.767], [4.895, 3.442, 19.655], [5.101, 0.268, 18.586], [8.513, 5.623, 19.65], [9.389, 3.088, 14.285], [7.935, 2.498, 17.012], [8.851, 10.409, 14.241], [0.685, 1.74, 15.601], [2.791, 5.551, 13.421], [9.083, 8.235, 12.463], [5.487, 5.802, 16.188], [2.751, 2.702, 15.284], [8.461, 3.208, 19.69], [0.631, 9.654, 13.65], [9.374, 5.622, 14.056], [3.305, 2.172, 19.729], [1.745, 1.538, 13.218], [4.802, 7.58, 14.553], [8.785, 8.57, 16.958], [3.698, 4.721, 15.23], [2.448, 6.691, 18.213], [7.421, 6.839, 17.297], [2.972, 9.706, 14.375], [5.971, 1.458, 16.82], [5.381, 3.417, 17.755], [3.256, 8.636, 19.713]]}, "structure_after_r2SCAN": {"cell_angstrom": [10.5, 10.5, 29.0], "elements": "Si O Si Si Si O O O O Si O O Si O O O O O Si O O Si O O Si Si O Si O Si O O O O Si O O Si O Si O O O Si Si O Si Si Si O Si O O O Si O O O O O O O O Si O O O O O Si O O Hf O Hf O O O O O O Hf O O O Hf Hf O Hf O O Hf Hf Hf O O Hf O Hf O O Hf Hf Hf O Hf O O O Hf O O Hf Hf Hf O O O O O O Hf O O Hf O O O O O O O O O O Hf O O Hf Hf O O O O O O Gd O La Gd La O La O O O Gd O O O La Gd O O", "tags": "00001001110001000001110011011001110110111000011011000011100110111100100022121212221221212222211121112112212222112212212112211122222111111211111111111111111111111111", "positions_angstrom": [[8.664, 9.329, 6.1], [10.185, 8.838, 6.039], [7.684, 6.596, 5.953], [7.259, 2.282, 8.379], [7.709, 8.509, 11.469], [2.057, 10.131, 6.021], [5.978, 1.662, 7.586], [2.502, 5.721, 10.951], [3.296, 8.707, 12.249], [2.752, 2.362, 8.987], [9.453, 3.037, 5.107], [3.985, 9.291, 7.497], [4.941, 5.082, 6.127], [9.97, 10.024, 9.728], [10.035, 4.465, 7.356], [1.264, 8.725, 8.085], [8.048, 9.364, 7.62], [1.68, 3.224, 8.153], [7.469, 8.053, 8.42], [9.36, 7.624, 14.868], [3.711, 7.33, 9.535], [9.538, 8.814, 13.784], [6.226, 5.941, 5.61], [8.746, 0.332, 5.49], [5.257, 4.289, 8.987], [4.01, 6.274, 10.716], [8.416, 2.32, 7.264], [8.884, 0.51, 10.518], [4.164, 3.126, 9.151], [5.539, 1.998, 6.04], [4.389, 0.881, 5.769], [4.486, 6.383, 12.281], [0.623, 7.645, 10.348], [7.964, 1.446, 9.56], [3.386, 0.126, 6.811], [2.125, 2.215, 10.48], [0.353, 5.061, 9.715], [2.026, 5.938, 5.974], [7.739, 10.085, 11.222], [3.431, 9.825, 11.123], [6.762, 3.709, 8.94], [6.88, 1.986, 5.117], [7.811, 8.13, 5.352], [4.512, 8.522, 8.798], [0.859, 4.606, 8.27], [9.62, 1.312, 11.688], [2.57, 1.99, 12.036], [1.22, 8.806, 6.464], [0.883, 6.124, 10.801], [5.148, 5.246, 10.263], [9.922, 4.499, 5.727], [8.8, 5.603, 5.331], [1.813, 5.718, 7.575], [5.887, 7.891, 8.279], [5.634, 7.05, 13.296], [0.387, 5.745, 12.268], [3.664, 0.765, 11.903], [4.932, 5.23, 7.73], [3.539, 5.602, 5.508], [2.031, 9.9, 10.285], [2.991, 3.35, 12.799], [0.9, 5.006, 5.21], [4.633, 9.612, 10.022], [0.811, 9.091, 9.612], [7.849, 7.845, 9.983], [6.375, 8.092, 12.283], [4.967, 3.49, 5.816], [1.839, 7.519, 5.721], [6.662, 5.947, 13.91], [8.409, 1.913, 5.693], [7.998, 6.759, 7.568], [3.024, 1.074, 8.054], [5.591, 4.965, 22.167], [6.703, 3.216, 21.876], [3.15, -0.09, 19.689], [9.424, 10.213, 21.679], [3.83, 1.036, 15.32], [7.033, 1.466, 23.69], [0.973, 5.581, 14.797], [4.224, 1.463, 23.642], [9.423, 3.208, 21.674], [2.927, 10.213, 23.265], [1.988, 8.45, 16.144], [1.455, 10.212, 21.873], [6.704, 10.218, 21.877], [1.244, 8.473, 17.884], [0.339, 1.462, 22.156], [2.791, 4.508, 19.641], [0.341, 8.463, 22.158], [1.783, 8.464, 23.688], [1.782, 1.465, 23.682], [8.179, 3.213, 23.263], [0.341, 4.962, 22.157], [6.494, 10.026, 19.227], [5.49, 4.922, 20.069], [7.987, 8.145, 19.218], [5.592, 8.467, 22.165], [1.511, 3.726, 17.24], [9.546, 6.656, 19.574], [4.644, 6.518, 18.213], [4.175, 10.216, 21.682], [3.279, 6.481, 19.56], [9.309, 2.759, 16.264], [8.178, 10.215, 23.265], [7.035, 4.964, 23.692], [10.026, 1.124, 13.644], [9.477, 1.464, 23.635], [4.225, 4.964, 23.641], [1.453, 6.713, 21.874], [5.589, 1.466, 22.166], [6.8, 9.911, 17.307], [9.413, 4.747, 16.175], [2.927, 6.712, 23.266], [2.925, 3.213, 23.265], [9.971, -0.168, 19.45], [9.422, 6.712, 21.675], [4.225, 8.462, 23.638], [-0.415, 6.981, 17.652], [1.782, 4.963, 23.687], [1.477, -0.125, 18.65], [5.71, 1.612, 20.054], [8.181, 6.713, 23.266], [7.035, 8.469, 23.692], [8.151, 0.631, 19.433], [1.13, 3.233, 19.222], [9.919, 9.562, 17.627], [4.174, 6.713, 21.682], [9.477, 4.961, 23.632], [4.174, 3.213, 21.683], [1.454, 3.215, 21.87], [9.477, 8.458, 23.634], [9.824, 2.922, 18.249], [0.103, 8.425, 20.049], [5.594, 8.394, 20.08], [0.252, 1.565, 20.143], [6.479, 6.679, 19.126], [0.209, 4.974, 20.005], [6.703, 6.716, 21.882], [0.737, 5.492, 16.694], [4.372, 3.229, 19.49], [4.599, 0.013, 18.42], [8.015, 5.418, 19.505], [9.073, 2.88, 14.17], [7.502, 2.352, 16.858], [8.682, 10.146, 14.234], [0.322, 1.59, 15.548], [2.59, 5.451, 13.343], [8.965, 8.067, 12.408], [5.238, 5.561, 16.082], [2.39, 2.618, 15.206], [7.921, 3.011, 19.471], [0.478, 9.51, 13.548], [9.133, 5.378, 13.85], [2.794, 1.949, 19.532], [1.514, 1.454, 13.176], [4.709, 7.557, 14.531], [8.311, 8.357, 16.733], [3.475, 4.583, 15.158], [1.915, 6.478, 18.11], [7.0, 6.626, 17.227], [2.816, 9.524, 14.356], [5.548, 1.238, 16.682], [4.913, 3.193, 17.616], [2.762, 8.426, 19.53]]}, "run_times": ["melt and quench of 2 cells with the learned potential PET-MAD, 64 runs (164 atoms): 2,233 to 5,214 s each on 4 vCPUs (AMD EPYC, Intel Xeon).", "r²SCAN relaxation in VASP, 128 runs (164 atoms): 1,324 to 6,794 s each on 16 vCPUs (AMD EPYC, Intel Xeon).", "HSE06 single point in VASP, 4 runs (164 atoms): 1,535 to 2,508 s each on 16 vCPUs (AMD EPYC)."]}